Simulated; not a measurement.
{"formula": "DyNbO4", "space_group": "I4_1/a", "property": "point defect", "of": {"defect": "V on Nb's site"}, "method": {"name": "r²SCAN supercell at one k-point, searched from several starting structures in PBEsol, relaxed in VASP, given its energies by single points in our DFT code, corrected for its size, and set against HSE06's band edges", "program": "VASP 6.6.1 for the supercells' structures, with our DFT code for their energies, our DFT code for the band edges and the permittivity, and pydefect 0.10.1 for the correction", "known_error": "Twenty-nine levels of Ti to Cu, nearly all in tetrahedral semiconductors, were 0.2 eV from measured ones on average, but both in gaps of over 3.5 eV were 0.8 too high; formation energies were 0.5 eV off for Schottky and Frenkel pairs, nearly all in halides, and a like calculation of neutral oxygen vacancies was 0.8 eV off. All those tests but the oxygen vacancies' had VASP's energies for the supercells, and not our DFT code's. The cells weren't relaxed again in our DFT code, which would usually change the energies only slightly. A capture's relaxation and emission peak are more sensitive to that."}, "notes": ["Charges from +4 to −2 were calculated, in a supercell of 60 atoms whose images lie 9.9 Å apart. There, at one mean-value k-point, away from Γ, VASP relaxed 33 defect structures with PBEsol, and then, with r²SCAN, the best at each charge that the defect held. A relaxation stops, often at its first step in the second functional, once it is predicted to gain under 4 meV more in the first or 8 meV in the second, and that gain is counted. One that runs out of steps may have up to 50 meV left. The size correction (after Kumagai and Oba) uses a static permittivity of 14 to 21 by axis.", "Aligned by the mean electrostatic potential, HSE06's valence-band top lies 0.70 eV below r²SCAN's, and its conduction-band bottom 0.45 eV above r²SCAN's, whose gap is 4.31 eV with the supercell's settings. The 4f electrons of Dy are held in the core, so any band edge, level or trapping that they would bring is left out. Unless it is said below, a deep level stays put while those edges move, so its depth changes by that edge's shift.", "Where V has a partly filled d or f shell, its levels are less sure, since r²SCAN misplaces such a shell.", "The remaining notes are on the crystal's structure and ground state.", "Dy is calculated as trivalent, with its 4f electrons held in the core, so their moment and levels are left out. Its PAW file is pslibrary's, regenerated with an added f projector that was set by agreement with VASP.", "The gap in r²SCAN is usually too narrow, but the 4f levels that are left out, above all Pr's and Tb's, can really lie inside a wide gap, and make the real one narrower still."], "caution": "Some of these results are doubtful; see the notes after them.", "values": {"host_band_gap_eV": 5.46, "stable_charges": [2, 0, -1, -2], "further_charges_may_be_stable": true, "transition_levels": [{"charges": "+2/0", "above_valence_band_eV": 0.67, "below_conduction_band_eV": 4.79}, {"charges": "0/-1", "above_valence_band_eV": 3.91, "below_conduction_band_eV": 1.54}, {"charges": "-1/-2", "above_valence_band_eV": 4.2, "below_conduction_band_eV": 1.26}], "formation_energy_with_fermi_level_at_valence_band_top_eV": {"+2": null, "0": 0.3, "-1": 4.22, "-2": 8.42}, "formation_energy_with_fermi_level_in_mid_gap_eV": 0.3, "growth_for_these_energies": {"favours_the_defect": "most", "chemical_potentials_from_elements_at_0_K_eV": {"V": -7.35, "Nb": -8.35}, "in_equilibrium_with": ["solid DyVO₄ from the Materials Project"]}, "unpaired_electrons": {"+2": null, "0": 0, "-1": 1, "-2": 2}, "capture_of_a_carrier": {"charge_before": -1, "captures": "hole", "zero_phonon_line_eV": 3.91, "relaxation_energy_eV": 1.08, "mean_phonon_energy_meV": 75, "huang_rhys_factor": null, "classical_barrier_to_nonradiative_capture_eV": 1.85, "emission_peak_if_radiative_eV": 2.83, "emission_width_at_300_K_eV": 0.71}}, "structure": {"origin_choice": 2, "cell": {"a": 5.191, "c": 10.965}, "sites": [["Dy", "4a", 0, 0.25, 0.125], ["Nb", "4b", 0, 0.25, 0.625], ["O", "16f", 0.1778, 0.0003, 0.2852]], "relaxed_in": "r²SCAN", "starting_structure": "a calculated one from the Materials Project"}, "ground_state": {"method": "r²SCAN", "program": "our DFT code", "energy_above_hull_meV_per_atom": 0, "magnetic_order_without_4f_moments": "none"}, "notes_on_the_results": {"notes": ["The formation energies and levels are from single points in our DFT code with r²SCAN, at the same k-point, on the structures that VASP relaxed: the perfect cell's and the defect's at charges of +4, +3, +2, +1, 0, −1 and −2, and also as the trapped hole distorts it. The elements' energies are our DFT code's too, as the chemical potentials are. The structures, the spins, the orbitals that decide which states count and the relaxation that follows a capture are VASP's. So are r²SCAN's own gap and band edges above, and the energy by which the perfect crystal traps a carrier, which therefore compares only roughly with the energies here. Our DFT code holds the 4f electrons of Dy in the core too, with an f projector that was set by agreement with VASP.", "The level (+2/0) takes more than one electron at once (negative U), and there the charge +1 lies 0.21 eV higher with its hole self-trapped (and its self-interaction taken out).", "At a charge of 0, it has 4 O at 1.75 Å, where Nb had 4 O at 1.87 Å. At a charge of −1, with one unpaired electron and 93% of the atoms' spin on one V, it has 4 O at 1.83 Å, where Nb had 4 O at 1.87 Å. At a charge of +2, it has 5 O at 1.71 to 2.06 Å, where Nb had 4 O at 1.87 Å, and lies 0.6 Å off the site, and one O atom has moved 1.1 Å off its site, and two O have formed a bond of 1.50 Å. At a charge of −2, with two unpaired electrons and 96% of the atoms' spin on one V, it has 4 O at 1.94 Å, where Nb had 4 O at 1.87 Å. At a charge of +3, with one unpaired electron and 77% of the atoms' spin on two O, it has 4 O at 1.70 to 1.86 Å, where Nb had 4 O at 1.87 Å (of which 1 O is now 2.23 Å away), and lies 0.8 Å off the site, and one O atom has moved 1.2 Å off its site, and two O have formed a bond of 1.37 Å.", "At a charge of −1 the defect can capture a hole from the valence-band top, which frees 3.91 eV. The atoms then move, by 4.6 amu^½ Å in mass-weighted distance, and give 1.08 eV to phonons, so the emission peaks at 2.83 eV. Of that relaxation, 0.37 eV is the correction for the cell's size, mostly for the ions' polarisation beyond it. The motion and its forces are only those within the cell. By the forces that set off that motion, the phonons' mean energy is 75 meV, and so the Huang–Rhys factor is 14. That makes the band 0.67 eV wide at half its height in the cold, and 0.71 eV at 300 K. The two states' parabolas cross 1.9 eV up, which is the classical barrier to capture without light. Any error in HSE06's gap passes into these energies. Stiff modes rule the phonons' mean energy, and far softer ones the atoms' motion, so that Huang–Rhys factor can't be trusted. This isn't the light of a transition within V's own d or f shells, which wasn't calculated. The hole is taken from its band's edge, though by this method it first traps itself in this crystal, by 0.39 eV, which would lower the zero-phonon line by as much. In our tests in GaN, this method's emission peaks were 0.15 to 0.9 eV too low.", "At a charge of +3 the last hole lies on the host, is repelled by the defect, and is bound by less than the valence-band top moves from r²SCAN to HSE06, so that charge isn't counted. Whether a charge more positive than +2 is stable isn't known, since that turns on an energy that this method can't give.", "With the Fermi level at the valence-band top, the formation energy is −0.15 eV at a charge of +1. By these runs that charge is never stable.", "O₂ is taken as no richer than at 1000 K and 1 bar, and all else is at 0 K. With the Fermi level near enough to the valence-band top, or less than 1.25 eV below the conduction-band bottom, its energy is below zero, so it would form until it had pushed the Fermi level back.", "The level (+2/0) lies inside r²SCAN's own valence band, and would leave the gap if it moved with that edge to HSE06's. By this method, but for the move of the valence-band top to HSE06's, the last hole at a charge of +2 is bound hardly more deeply, if at all, than one that traps itself in the perfect crystal, which gains 0.39 eV with its self-interaction avoided. So it may belong or pass to the host, and that charge may not be stable. An electron that might trap itself beside it wasn't sought. This V has no valence electron left to give once the defect's charge is 0, so at +2 the further holes are on the host's atoms. Only the nearest neighbours are listed, so longer bonds may be left out. In such a compound of Nb, HSE06's gap may be too wide as well as too narrow, and the levels' depths err with it. The edges' error also passes into the formation energies of charged states, and of those with a shallow or localised carrier.", "Another form of this crystal is 3 meV per atom lower, so this one may be unstable to a distortion that this supercell can't hold.", "With two or more holes, this defect may have a lower structure than the search found, since the atoms around it can then bond or move in more ways than were tried. So the values that this is likeliest to change aren't given, and the others are for the structures that were found."]}, "run_times": {"this_property": ["Our DFT code, r²SCAN single point (12 atoms, 75 k-points): 5 s on 4 vCPUs (Intel Xeon).", "Our DFT code, HSE06 single point with band energies (12 atoms, 32 k-points, bands at 3 k-points): 28 s on 16 vCPUs (AMD EPYC).", "Our DFT code, r²SCAN single point with band energies (12 atoms, 128 k-points, bands at 4 k-points): 5 s on 4 vCPUs (Intel Xeon).", "Our DFT code, r²SCAN DFPT Γ-point phonons, permittivity and Born charges with their ground state (12 atoms, 75 k-points): 5.8 min on 4 vCPUs (Intel Xeon 6975P-C).", "pydefect, finite-size charge corrections, 41 runs: 2 to 5 s each on 4 vCPUs (AMD EPYC), summing to 1.8 min.", "Our DFT code, r²SCAN single point, 9 runs (60 atoms, 1 k-point): from 5 s (charged cell) to 17 s (spin-polarised, charged cell) on 16 vCPUs (Intel Xeon), summing to 84 s.", "Our DFT code, r²SCAN single point with band energies (12 atoms, 128 k-points, bands at 15 k-points): 5 s on 16 vCPUs (Intel Xeon).", "Its runs, timed or not, include those on the perfect crystal, and any on an element, but not those behind its hull of competing phases."]}}